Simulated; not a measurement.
{"property": "formation energy and charge levels of a defect in a 2D semiconductor or insulator", "host": "monolayer phosphorene (black phosphorus)", "formula": "P", "defect": "an adatom of P", "symbol": "P_ad", "series": ["Adatoms on monolayer phosphorene, with what is put in changing", "Monolayers with P as an adatom, with the host changing"], "method": "Plane-wave PAW DFT in our DFT code, on a free-standing monolayer that repeats only in its plane, with no symmetry and no vibrations. r²SCAN+rVV10 made 82 rough relaxations in a cell of 48 sites at one k-point, from different sites, remade bonds, random moves and net spins, and from the lowest neutral shapes among 120 relaxations in the learned potential PET-MAD and in another. r²SCAN+rVV10 relaxed the lowest few at each charge in the main cell of 144 sites at Γ, and HSE06, which has no dispersion here, relaxed the lowest few of those, and each charge's shape at the next. r²SCAN+rVV10 also tried HSE06's lowest. rev-vdW-DF2 relaxed only r²SCAN+rVV10's lowest, or failing that HSE06's. Each of these three functionals has its own lattice, which is held. Forces were brought under 0.025 eV/Å. The charges from −2 to +2 were tried. The screened hybrid is a single point on HSE06's structure. It is r²SCAN with a share of exact exchange that follows the sheet's calculated screening, from 7% at short range to 100% at long range. Spin–orbit coupling is only in the values that name it, which are single points with any moment along the normal. Each listed charge's lowest state in the main cell was tested by our DFT code's search for lower electronic states. A charged cell is corrected to a lone defect by our own form of the dielectric-slab correction (after Komsa and others, Phys. Rev. X 4, 031044), with r²SCAN+rVV10's static polarisabilities and the far atoms' potentials.", "lab_check_and_known_error": "This kind missed its lab check for levels, sites and ionisation energies, and passed it for the type of doping. The levels were measured by tunnelling in Mo and W dichalcogenides on substrates, while these sheets are free, and are themselves uncertain by 0.1 to 0.35 eV. With spin–orbit shifts added, HSE06's one-electron levels missed 21 measured depths by 0.30 eV on average (14% of the gap, against a mark of 10%), mostly by being shallower, and ordered 87% of clearly different pairs rightly. Its charge transition levels missed 12 by 0.29 eV (15%), the screened hybrid's by 0.27 (14%), and both ordered only 55% rightly. HSE06 had the measured type of doping in 24 of 26 cases, and the site, shape or spin in 10 of 14, some of them measured on thicker crystals, and two hosts' ionisation energies missed by 3% on average. Before doubtful measurements were set aside those were 25 of 29, 10 of 15 and, for three hosts, 6%. No formation energy was checked against a measurement. In r²SCAN+rVV10, and mostly in Mo and W dichalcogenides, a cell about twice as large moved formation energies and levels by 0.02 eV on average (under 1% of the mean energy or gap), though a shallow carrier's can move by 0.2. In that functional VASP repeated 49 formation energies to 0.02 eV on average (0.7% of their mean size), and 99 levels to under 0.01 eV (0.3% of the gap). In 59 cases from across this kind, a search with three times the starts found an HSE06 state that was over 0.1 eV lower (4% of a typical gap) at 10 of 195 charges, by up to 0.85 eV, though at none in a Mo or W dichalcogenide.", "definitions": "A defect counts as named while its guests stay near their sites and no other atom leaves its own by most of a bond. Other defects of the same atoms, such as swaps, weren't searched in full. Charge transition levels are thermodynamic, between the lowest shapes and spins found at each charge, and include the weakly screened energy of charging a sheet in vacuum. Of the band gaps, only the screened hybrid's and G₀W₀'s have that energy too, so a level just beyond another method's edge (a negative depth) can be inside a free sheet's gap. The screened hybrid's depths can be a few tenths of an eV too large, as its gap is mostly wider than G₀W₀'s and lacks spin–orbit coupling. A substrate or a dielectric would narrow the gap, and make donors and acceptors shallower. A carrier spreads over the cell if its mean weight on the outer half of the atoms is over 60% of that on all. A charge that is only such a carrier isn't counted, and a method that doesn't hold a charge has no value for its levels. A defect that is positive at mid-gap acts as a donor, and one that is negative as an acceptor, while a neutral one may still be a deep trap. There two charges are given where a level lies within 0.1 eV, and a neutral defect's spread carrier counts as given up. The screening length is 2π times the in-plane polarisability. One-electron levels are Kohn–Sham eigenvalues above that method's valence band, aligned by the far atoms with no charge correction. They're among the ten bands on either side of the last filled one, less those that spread over the cell. Without spin or spin–orbit coupling each holds two electrons. HSE06's solid reservoirs have r²SCAN+rVV10's cells, which are scaled to its own minimum unless they hold layers, chains or molecules. In a limit that is rich in one of the host's elements, the monolayer sets the other's, and no further compound is considered. A method in which the monolayer is unstable against its elements has no such limits. Heights count from the bent sheet, and nearest atoms are in Å from the defect's middle, with z along the normal. Moments are Hirshfeld's. A small v is a vacancy.", "notes": ["P_ad(-1) is counted, in r²SCAN+rVV10 and the runs that start from it, with another shape. There: One P lies 1.30 Å beyond the sheet's outer plane of atoms, bridging two atoms, with 2 P at 2.06 and 2.32 Å. The sheet bends by 0.2 Å across the cell.", "P_ad(-1) bends or strains the whole cell, so its energy depends on the cell's size.", "At the charge +2, r²SCAN+rVV10 didn't hold a further hole at the defect.", "At the charge -2, r²SCAN+rVV10 didn't hold a further electron at the defect."], "host_values": {"lattice_constants_Å": {"HSE06": [3.284, 4.583], "r²SCAN+rVV10": [3.288, 4.587], "rev-vdW-DF2": [3.309, 4.541]}, "bonds_in_HSE06_Å": {"P–P": [2.2, 2.23]}, "band_gap_eV": {"HSE06": 1.6, "screened hybrid": 2.15, "r²SCAN+rVV10": 1.03, "rev-vdW-DF2": 0.78, "r²SCAN+rVV10 with spin–orbit coupling": 1.03, "G₀W₀ from r²SCAN, on HSE06's structure": 2.18}, "valence_band_from_the_vacuum_eV": {"HSE06": -5.46, "screened hybrid": -5.76, "r²SCAN+rVV10": -5.2, "rev-vdW-DF2": -5.16, "r²SCAN+rVV10 with spin–orbit coupling": -5.2}, "static_screening_length_in_r²SCAN+rVV10_Å": 32.4}, "formation_energy_when_neutral_eV": {"from black P": {"HSE06": 1.71, "r²SCAN+rVV10": 1.6, "rev-vdW-DF2": 1.49}, "with P from the monolayer itself": {"HSE06": 1.71, "r²SCAN+rVV10": 1.51, "rev-vdW-DF2": 1.38}}, "energy_released_as_the_free_neutral_atom_joins_the_sheet_eV": {"HSE06": 1.62, "r²SCAN+rVV10": 1.95, "rev-vdW-DF2": 2.16}, "charge_with_the_Fermi_level_at_mid_gap": {"HSE06": "0", "screened hybrid": "0", "r²SCAN+rVV10": "0", "rev-vdW-DF2": "0"}, "charges_stable_within_the_gap": {"HSE06": [1, 0, -1], "screened hybrid": [1, 0, -1]}, "charge_transition_levels": [{"transition": "(+1/0)", "from_the_vacuum_eV": {"HSE06": -4.85, "screened hybrid": -4.94, "r²SCAN+rVV10": -4.96, "rev-vdW-DF2": -4.98, "r²SCAN+rVV10 with spin–orbit coupling": -4.96}, "above_the_valence_band_eV": {"HSE06": 0.61, "screened hybrid": 0.82, "r²SCAN+rVV10": 0.23, "rev-vdW-DF2": 0.18, "r²SCAN+rVV10 with spin–orbit coupling": 0.23}, "below_the_conduction_band_eV": {"HSE06": 0.99, "screened hybrid": 1.33, "r²SCAN+rVV10": 0.8, "rev-vdW-DF2": 0.6, "r²SCAN+rVV10 with spin–orbit coupling": 0.8}}, {"transition": "(0/-1)", "caution": "Some of these results are doubtful; see the notes after them.", "from_the_vacuum_eV": {"HSE06": -4.27, "screened hybrid": -4.22, "r²SCAN+rVV10": -4.19, "rev-vdW-DF2": -4.33, "r²SCAN+rVV10 with spin–orbit coupling": -4.19}, "above_the_valence_band_eV": {"HSE06": 1.19, "screened hybrid": 1.54, "r²SCAN+rVV10": 1.0, "rev-vdW-DF2": 0.82, "r²SCAN+rVV10 with spin–orbit coupling": 1.0}, "below_the_conduction_band_eV": {"HSE06": 0.41, "screened hybrid": 0.61, "r²SCAN+rVV10": 0.03, "rev-vdW-DF2": -0.04, "r²SCAN+rVV10 with spin–orbit coupling": 0.03}, "notes_on_the_results": {"caution": ["At the charge -1, r²SCAN+rVV10 has another shape or spin than HSE06, and rev-vdW-DF2 starts from that."]}}], "agreement_of_the_methods": "HSE06, r²SCAN+rVV10 and rev-vdW-DF2 agree on the sign of the formation energy from the elements, and span 0.22 eV, or 13% of the largest. HSE06, screened hybrid, r²SCAN+rVV10 and rev-vdW-DF2 agree on its charge at mid-gap. From the vacuum, the 4 functionals' (+1/0) levels span 0.13 eV, or 8% of HSE06's gap. From the vacuum, the 4 functionals' (0/-1) levels span 0.14 eV, or 9% of HSE06's gap.", "states": [{"charge": 1, "method": "HSE06", "net_spin_μB": 0, "structure": "One P lies 1.30 Å beyond the sheet's outer plane of atoms, bridging two atoms, with 2 P at 2.16 Å. The sheet bends by 0.2 Å across the cell.", "Bader_charges_e": ["P +0.08"], "one_electron_levels_in_the_gap_eV": {"HSE06": ["1.24: empty"], "r²SCAN+rVV10 with spin–orbit coupling": ["0.76 (×2): empty"]}, "charge_correction_eV": 0.61, "nearest_atoms": ["P 0.00 0.00 2.15", "P 0.63 1.47 0.69", "P -0.62 -1.49 0.71", "P 2.54 -1.58 0.88", "P -2.54 1.56 0.85"]}, {"charge": 0, "method": "HSE06", "net_spin_μB": 1, "structure": "One P lies 1.29 Å beyond the sheet's outer plane of atoms, bridging two atoms, with 2 P at 2.17 Å.", "largest_moments_μB": ["P 0.14", "P 0.13", "P 0.13", "P 0.12", "P 0.11"], "Bader_charges_e": ["P -0.03"], "one_electron_levels_in_the_gap_eV": {"HSE06": ["0.61: up, filled", "1.32: down, empty"], "r²SCAN+rVV10 with spin–orbit coupling": ["0.39: filled", "0.85: empty"]}, "nearest_atoms": ["P 0.00 0.00 2.34", "P -0.67 -1.50 0.94", "P 0.71 1.55 1.00", "P -2.48 1.60 1.12", "P 2.52 -1.55 1.08"], "next_states_found": [{"higher_by_eV": {"HSE06": 0.29}, "net_spin_μB": 1, "structure": "One P lies 1.04 Å outwards and 1.12 Å sideways from a site of P, with 3 P at 2.16 and 2.22 (×2) Å. From it, that site's other neighbours are 1 P at 3.32 Å. One P lies 0.59 Å outwards and 1.00 Å sideways from a site of P, with 2 P at 2.16 and 2.20 Å. The sheet bends by 0.4 Å across the cell."}]}, {"charge": -1, "method": "HSE06", "net_spin_μB": 0, "structure": "One P lies 1.00 Å outwards and 1.10 Å sideways from a site of P, with 3 P at 2.13 and 2.23 (×2) Å. From it, that site's other neighbours are 1 P at 3.21 Å. One P lies 0.64 Å outwards and 1.01 Å sideways from a site of P, with 2 P at 2.13 and 2.16 Å. The sheet bends by 0.8 Å across the cell.", "Bader_charges_e": ["P -0.05", "P -0.11"], "one_electron_levels_in_the_gap_eV": {"HSE06": ["0.38: filled"], "r²SCAN+rVV10 with spin–orbit coupling": ["0.15 (×2): filled", "0.41 (×2): filled"]}, "charge_correction_eV": 0.61, "nearest_atoms": ["P 0.00 1.07 2.65", "P 0.00 -1.04 2.35", "P 0.00 -0.99 0.19", "P 1.82 1.91 1.68", "P -1.82 1.91 1.69", "P 1.70 -3.37 1.60", "P -1.70 -3.37 1.60", "P 1.63 -2.38 -0.38", "P -1.63 -2.38 -0.38", "P -1.63 2.26 -0.49", "P 1.63 2.26 -0.50", "P 3.17 0.13 1.76", "P -3.17 0.13 1.76"], "next_states_found": [{"higher_by_eV": {"HSE06": 0.11}, "net_spin_μB": 0, "structure": "One P lies 1.32 Å beyond the sheet's outer plane of atoms, bridging two atoms, with 2 P at 2.07 and 2.26 Å. Of the host's atoms, these have drawn apart: P–P from 2.20 to 2.65 Å. The sheet bends by 0.2 Å across the cell."}]}], "lowest_neutral_shapes_of_the_search": [{"method": "r²SCAN+rVV10, roughly, in the small cell", "above_the_lowest_eV": 0.0, "net_spin_μB": 1, "structure": "One P lies 1.27 Å beyond the sheet's outer plane of atoms, bridging two atoms, with 2 P at 2.15 and 2.17 Å."}, {"method": "r²SCAN+rVV10, roughly, in the small cell", "above_the_lowest_eV": 0.42, "net_spin_μB": 1, "structure": "One P lies 1.02 Å outwards and 1.12 Å sideways from a site of P, with 3 P at 2.17 and 2.22 (×2) Å. From it, that site's other neighbours are 1 P at 3.36 Å. One P lies 0.52 Å outwards and 0.99 Å sideways from a site of P, with 2 P at 2.17 and 2.20 Å. The sheet bends by 0.2 Å across the cell."}, {"method": "r²SCAN+rVV10, roughly, in the small cell", "above_the_lowest_eV": 0.64, "net_spin_μB": 1, "structure": "One P lies 1.17 Å beyond the sheet's outer plane of atoms, bridging two atoms, with 3 P at 2.12, 2.19 and 2.51 Å. Of the host's atoms, these have drawn apart: P–P from 2.21 to 3.45 Å. The sheet bends by 0.2 Å across the cell."}, {"method": "r²SCAN+rVV10, roughly, in the small cell", "above_the_lowest_eV": 0.75, "net_spin_μB": 1, "structure": "One P lies 1.88 Å beyond the sheet's outer plane of atoms, bridging two atoms, with 2 P at 2.07 and 2.21 Å. Of the host's atoms, these have drawn apart: P–P from 2.25 to 3.42 Å."}], "run_times": ["r²SCAN+rVV10 single point in our DFT code (48 atoms): 12 s on 4 vCPUs (AMD EPYC).", "r²SCAN+rVV10 rough relaxations of the search, up to eight in turn, in our DFT code, 14 runs (49 atoms): 69 to 1,747 s each on 4 vCPUs (AMD EPYC, Intel Xeon).", "relaxations with a learned potential, and not DFT (49 atoms): 7 s on one shared H100.", "relaxations with the learned potential PET-MAD, and not DFT (49 atoms): 86 s on 16 vCPUs (AMD EPYC).", "r²SCAN+rVV10 single point in our DFT code, 5 runs (144 to 145 atoms): 32 to 52 s each on 16 vCPUs (AMD EPYC).", "r²SCAN+rVV10 relaxation in our DFT code, 11 runs (145 atoms): 94 to 721 s each on 16 vCPUs (AMD EPYC, AMD EPYC 9755, Intel Xeon).", "HSE06 single point in our DFT code (144 atoms): 13 s on one H200.", "HSE06 relaxation in our DFT code, 3 runs (145 atoms): 14 to 30 s each on one H100.", "HSE06 relaxation in our DFT code, 3 runs (145 atoms): 14 to 18 s each on one H200.", "HSE06 search for a lower electronic state in our DFT code (145 atoms): 30 s on one H200.", "r²SCAN+rVV10 search for a lower electronic state in our DFT code, 4 runs (145 atoms): 125 to 253 s each on 16 vCPUs (AMD EPYC, Intel Xeon).", "screened hybrid single point in our DFT code (144 atoms): 35 s on one H200.", "screened hybrid single point with a search for a lower electronic state in our DFT code (145 atoms): 35 s on one H200.", "rev-vdW-DF2 single point in our DFT code (144 atoms): 20 s on 16 vCPUs (AMD EPYC).", "rev-vdW-DF2 relaxation with a search for a lower electronic state in our DFT code, 3 runs (145 atoms): 102 to 171 s each on 16 vCPUs (AMD EPYC).", "r²SCAN+rVV10 spin–orbit single point in our DFT code (144 atoms): 10 s on one H100.", "r²SCAN+rVV10 spin–orbit single point with a search for a lower electronic state in our DFT code, 2 runs (145 atoms): 11 to 25 s each on one H200.", "HSE06 search for a lower electronic state in our DFT code, 2 runs (145 atoms): 26 to 32 s each on one H100.", "screened hybrid single point with a search for a lower electronic state in our DFT code, 2 runs (145 atoms): 41 to 87 s each on one H100.", "HSE06 search for a lower electronic state in our DFT code (145 atoms): 731 s on 16 vCPUs (AMD EPYC).", "r²SCAN+rVV10 spin–orbit single point with a search for a lower electronic state in our DFT code (145 atoms): 12 s on one H100."]}